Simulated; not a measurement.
{"title": "Dissociative adsorption, on bare TiN(100): RuCp₂ dissociates at its bond to Cp", "sort": "dissociative adsorption", "process": "Steps of this sort occur in chemical vapour and atomic layer deposition. These molecules and this surface are one of many combinations that were calculated for comparison, and need not be a working process.", "equation": "RuCp₂ → Ru(C₅H₅)* + C₅H₅*", "notation": "A star marks what is bound to the surface. Cp is cyclopentadienyl.", "surface": "bare TiN(100)", "molecules": ["RuCp₂, bis(cyclopentadienyl)ruthenium"], "series": [{"series": "on several surfaces: RuCp₂ dissociates at its bond to Cp", "what_changes": "the surface", "here": "bare TiN(100)"}, {"series": "on bare TiN(100): M(C₅H₅)₂ dissociates at its bond to Cp", "what_changes": "the central atom M", "here": "Ru"}], "method": {"slab": "The slab was cut from the bulk crystal, with 4 atomic layers. The lowest 2 are held at the bulk's places. The cell has r²SCAN+rVV10's own lattice constants. For this record DFT relaxed all but the 52 held atoms of the slab's 104 (Ti₅₂N₅₂), in a periodic cell of 10.77 by 10.77 Å at 90° (1.16 nm²) that is 25 Å high.", "dft": "Plane-wave PAW DFT in our DFT code, with a cutoff of 510 eV (around which the plane waves fade out), a 3×3 mesh of k-points centred on Γ, Gaussian smearing of 0.2 eV and a dipole correction. Each gas is one molecule in a box, at the same cutoff. Structures were converged on r²SCAN+rVV10's own forces, to 0.03 eV/Å unless a doubt says otherwise, by our optimiser, in which a learned potential only chooses the next point. Each energy is then a single point with a search for lower electronic states, magnetic ones included. The values in rev-vdW-DF2 and RPBE are such single points on r²SCAN+rVV10's structures, and not those methods' own minima or saddles. RPBE has no dispersion term, so can put a state that dispersion binds, as it does a large adsorbed molecule, far too high. The values on a finer k-mesh are single points on the same structures.", "search": "Paths were searched with the potential PET-MAD (PET-MAD-S 1.6, learned from r²SCAN without spin), with D3(BJ) added. From 6 choices of reacting atoms it relaxed 210 poses with the bonds half made, tried to climb from 32 of them to saddles, and drove the bonds from 20 other starts, and found 25 paths, repeats included. The choices were of these sorts: with the molecule's Ru brought to an N atom bonded to five Ti, and its C to a Ti atom bonded to five N; over one Ti atom; with the molecule's Ru brought to a Ti atom bonded to five N, and its C to a Ti atom bonded to five N. A second learned potential made 168 further searches for saddles and relaxed 200 poses of the adsorbed gas. The path that is given began as the second potential's proposal. 6 of the lowest paths were then tried in DFT. The record gives one that runs downhill from the gas if there is one, and otherwise the lowest, preferring those without side reactions. Each saddle has a negative curvature in DFT, and was followed down on both sides. A lower path, or another reaction altogether, may exist. Any barrier between the gas and the path's start wasn't searched for in DFT.", "zero_point_terms": "They are harmonic, from the vibrations of 17 atoms at and around the reacting bonds, with all the others held. Each is for r²SCAN+rVV10's own states, and needn't suit a method whose value is between others. None is given for a value whose free molecule isn't wholly among those atoms.", "warnings": "The optimiser's points go through the program's interface for dynamics, which can warn of a trajectory's energy whenever the search jumps to an unrelated structure. A real change of electronic state at a given structure shows against its single point, and is then listed as a doubt."}, "known_errors": ["This sort of step missed our check against measurements. Against 10 barriers from the gas to the dissociation of H₂, CH₄ and NH₃ on elemental metals, derived from experiments, r²SCAN+rVV10 was off by 0.34 eV on average (55% of their mean size), and too low in 9. Of 24 differences over 0.3 eV between those cases, r²SCAN+rVV10 had the right sign in 24, and was off by 0.26 eV (35%) on average. Most of the references are for a rigid face, where ours relaxes. That of H₂ on Ru is on the way in from the gas, where ours is a later saddle. No precursor was checked.", "In 97 random steps of this kind, searched with one potential, a second search with twice the tries found a path more than 0.1 eV lower, or one with no barrier, in 16, where barriers averaged 0.9 eV. Three slower ones hadn't ended, and neither search can find a mechanism that wasn't among its routes.", "On our structures, mostly of non-metals, VASP's single points repeated 133 of r²SCAN+rVV10's barriers to 0.008 eV on average (1% of their mean size), and 159 reaction energies to 0.012 eV (1%). A finer k-mesh moved such values by under 0.01 eV on average (under 1%), and by 0.17 eV at most.", "Reactions weren't tested so.", "Energies are electronic ones, extrapolated to no smearing, with no zero-point, thermal or entropy terms and no spin–orbit coupling. They hold for this slab and coverage, and the slab's size wasn't varied for this case."], "doubts": ["Some of these results are doubtful; see the notes after them."], "reacting_bonds": {"site_and_mechanism": "over one Ti atom (as the search began, since a pair that it drew together doesn't meet on the path)", "bonds_to_break": ["Ru105–C116", "Ru105–C117", "Ru105–C118", "Ru105–C119", "Ru105–C120"], "pairs_that_the_search_drew_together": ["Ru105–Ti82", "C116–Ti82"]}, "outcome": "One saddle was found on the path.", "values": [{"quantity": "barrier, for a later part of the step", "definition": "The energy of the saddle less that of the adsorbed complex. The path itself starts 0.15 eV above the latter, and no barrier between those two was calculated.", "eV": {"r²SCAN+rVV10": 0.86, "rev-vdW-DF2": 0.96, "RPBE": 2.03, "r²SCAN+rVV10 on a finer k-mesh": 0.88}, "agreement": "The slab's 2 methods with dispersion span 0.10 eV, or 12% of r²SCAN+rVV10's value.", "zero_point_term_to_add_eV": {"r²SCAN+rVV10": -0.09}}, {"quantity": "saddle's energy from the gas, for a later part of the step", "definition": "The energy of the saddle less that of the reactants apart. It's negative where the saddle lies below the gas's level.", "eV": {"r²SCAN+rVV10": 0.09, "rev-vdW-DF2": 0.35, "RPBE": 2.36, "r²SCAN+rVV10 on a finer k-mesh": 0.11}, "agreement": "The slab's 2 methods with dispersion agree on the sign, and span 0.26 eV. RPBE, without dispersion, has the same sign as r²SCAN+rVV10."}, {"quantity": "reverse barrier, for a part of the step", "definition": "The energy of the saddle less that of the path's end.", "eV": {"r²SCAN+rVV10": 0.34, "rev-vdW-DF2": 0.28, "RPBE": 0.27, "r²SCAN+rVV10 on a finer k-mesh": 0.35}, "agreement": "The slab's 2 methods with dispersion span 0.06 eV, or 18% of r²SCAN+rVV10's value.", "zero_point_term_to_add_eV": {"r²SCAN+rVV10": -0.02}}, {"quantity": "largest rise", "definition": "Each method's own largest rise from one state to a later one, between the reactants and the products, among the states that it calculated. In r²SCAN+rVV10 it's from the adsorbed complex to the saddle.", "eV": {"r²SCAN+rVV10": 0.86, "rev-vdW-DF2": 0.96, "RPBE": 2.36, "r²SCAN+rVV10 on a finer k-mesh": 0.88}, "agreement": "The slab's 2 methods with dispersion span 0.10 eV, or 12% of r²SCAN+rVV10's value.", "zero_point_term_to_add_eV": {"r²SCAN+rVV10": -0.09}}, {"quantity": "adsorption energy", "definition": "The energy of the adsorbed complex less that of the reactants apart. It's negative where the gas binds, before it reacts. Only places near the reacting sites were searched.", "eV": {"r²SCAN+rVV10": -0.77, "rev-vdW-DF2": -0.61, "RPBE": 0.33, "r²SCAN+rVV10 on a finer k-mesh": -0.77}, "agreement": "The slab's 2 methods with dispersion agree on the sign, and span 0.16 eV, or 21% of r²SCAN+rVV10's value. RPBE, without dispersion, has the opposite sign to r²SCAN+rVV10."}, {"quantity": "reaction energy", "definition": "The energy of the path's end less that of the reactants apart. It's negative where the step releases energy. The product is the minimum in which this path ends, and may not be the lowest.", "eV": {"rev-vdW-DF2": 0.07, "RPBE": 2.08, "r²SCAN+rVV10 on a finer k-mesh": -0.24}}, {"quantity": "reaction energy to the lowest product found", "definition": "The same equation's energy, to the lowest product of a separate search over sites and conformers, which a learned potential proposed and DFT relaxed. No path to that product was calculated. This case's series take this value. Its route or site, before it relaxed: with the molecule's Ru brought to a Ti atom bonded to five N, and its C to a Ti atom bonded to five N. In it Ti82 is bonded to N69, N94, N95, N103 and N104; Ti86 is bonded to N73, N93, N99, N95 and N94; Ru105 is bonded to N104, C120, C119, C116, C118 and C117; C106 is bonded to H111, C110 and C107; C107 is bonded to H112, C108, C106 and Ti80; C108 is bonded to H113, C109 and C107; C109 is bonded to H114, C108 and C110; C110 is bonded to H115, C109 and C106.", "eV": {"r²SCAN+rVV10": -1.84, "rev-vdW-DF2": -1.49, "RPBE": 0.31, "r²SCAN+rVV10 on a finer k-mesh": -1.82}, "agreement": "The slab's 2 methods with dispersion agree on the sign, and span 0.35 eV, or 19% of r²SCAN+rVV10's value. RPBE, without dispersion, has the opposite sign to r²SCAN+rVV10."}], "notes": ["No rate is given, since the barrier or the vibrations that were calculated don't support one.", "rev-vdW-DF2's values are less sure, since the program warned of the adsorbed complex (density in vacuum).", "RPBE's values are less sure, since the program warned of the adsorbed complex (density in vacuum).", "r²SCAN+rVV10 on a finer k-mesh's values are less sure, since the program warned of the adsorbed complex (density in vacuum)."], "states": {"about": "All of these are r²SCAN+rVV10's, unless a key names another method. An atom's number is its place in the cell, and a bonded neighbour is any atom within about 1.3 times the sum of the covalent radii, which at a saddle can be a mere contact. Energies count from the surface before the step, with any arriving gas far away. An imaginary wavenumber is from DFT's curvature along a direction that the optimiser's model gave, so its size is a lower limit. Where a molecule has no bound empty level, its LUMO is a state of its box. A d band's centre is taken from 10 eV below the Fermi level to 5 eV above. The dipole is the whole cell's, and is positive where its positive end is on top.", "in_order": [{"state": "the surface before the step", "is": "a minimum", "bonded_neighbours_Å": {"Ti82": "N69 2.00, N104 2.12, N95 2.12, N103 2.12, N94 2.12"}, "bader_charges_e": {"Ti82": 1.84}, "work_function_eV": 2.79, "d_band_centres_from_the_fermi_level_eV": {"Ti82": 0.6}, "dipole_e_Å": -0.14}, {"state": "the arriving gas", "is": "a molecule of RuC₁₀H₁₀", "lengths_Å": {"Ru105–C116": 2.18, "Ru105–C117": 2.18, "Ru105–C118": 2.18, "Ru105–C119": 2.18, "Ru105–C120": 2.18}, "bonded_neighbours_Å": {"Ru105": "10 C at 2.18 to 2.18", "C116": "H121 1.08, C117 1.43, C120 1.43, Ru105 2.18", "C117": "H122 1.08, C118 1.43, C116 1.43, Ru105 2.18", "C118": "H123 1.08, C117 1.43, C119 1.43, Ru105 2.18", "C119": "H124 1.08, C120 1.43, C118 1.43, Ru105 2.18", "C120": "H125 1.08, C119 1.43, C116 1.43, Ru105 2.18"}, "bader_charges_e": {"Ru105": 0.66, "C116": -0.11, "C117": -0.11, "C118": -0.11, "C119": -0.11, "C120": -0.11}, "homo_lumo_gap_eV": {"r²SCAN+rVV10": 4.28}}, {"state": "the adsorbed complex", "is": "a minimum off the path, the lowest that was found with the gas whole, which may lie at another site", "energy_eV": -0.77, "lengths_Å": {"Ru105–C116": 2.18, "Ru105–C117": 2.18, "Ru105–C118": 2.18, "Ru105–C119": 2.18, "Ru105–C120": 2.18, "C117–Ti87": 3.04, "C116–Ti86": 3.2}, "bonded_neighbours_Å": {"Ti86": "N73 2.00, N95 2.11, N94 2.12, N99 2.12, N93 2.12", "Ti87": "N74 2.01, N95 2.11, N96 2.12, N99 2.12, N100 2.13", "Ru105": "10 C at 2.17 to 2.18", "C116": "H121 1.08, C120 1.43, C117 1.43, Ru105 2.18", "C117": "H122 1.08, C118 1.43, C116 1.43, Ru105 2.18", "C118": "H123 1.08, C119 1.43, C117 1.43, Ru105 2.18", "C119": "H124 1.08, C118 1.43, C120 1.43, Ru105 2.18", "C120": "H125 1.08, C116 1.43, C119 1.43, Ru105 2.18"}, "bader_charges_e": {"Ti86": 1.84, "Ti87": 1.84, "Ru105": 0.67, "C116": -0.14, "C117": -0.15, "C118": -0.13, "C119": -0.13, "C120": -0.13, "sum over the atoms from the gas": -0.03}, "work_function_eV": 2.42, "dipole_e_Å": 0.09}, {"state": "the path's start", "is": "a minimum", "energy_eV": -0.62, "lengths_Å": {"Ru105–C116": 3.75, "Ru105–C117": 3.2, "Ru105–C118": 2.24, "Ru105–C119": 2.38, "Ru105–C120": 3.33, "Ru105–Ti82": 3.77, "C116–Ti82": 2.94}, "other_bonds_since_the_reactants": "Ti84–C106, Ti86–C120, N95–Ru105 and N96–Ru105 formed, and Ru105–C106, Ru105–C107 and Ru105–C108 parted"}, {"state": "the saddle", "is": "a saddle", "energy_eV": 0.09, "lengths_Å": {"Ru105–C116": 3.87, "Ru105–C117": 3.26, "Ru105–C118": 2.26, "Ru105–C119": 2.48, "Ru105–C120": 3.49, "Ru105–Ti82": 4.39, "C116–Ti82": 2.73}, "imaginary_wavenumber_per_cm": 100, "bonded_neighbours_Å": {"Ti82": "N69 2.06, N95 2.07, N94 2.12, N104 2.13, N103 2.14", "Ru105": "N96 2.00, C109 2.20, C118 2.26, C119 2.48", "C116": "H121 1.08, C117 1.39, C120 1.44", "C117": "H122 1.08, C116 1.39, C118 1.44", "C118": "H123 1.09, C119 1.43, C117 1.44, Ru105 2.26", "C119": "H124 1.08, C120 1.43, C118 1.43, Ru105 2.48", "C120": "H125 1.09, C119 1.43, C116 1.44, Ti86 2.59"}, "bader_charges_e": {"Ti82": 1.87, "Ru105": 0.13, "C116": -0.14, "C117": -0.08, "C118": -0.16, "C119": -0.11, "C120": -0.2, "sum over the atoms from the gas": -0.98}, "work_function_eV": 3.64, "dipole_e_Å": -0.7, "other_bonds_since_the_reactants": "Ti86–C120 and N96–Ru105 formed, and Ru105–C106, Ru105–C107, Ru105–C108 and Ru105–C110 parted"}, {"state": "the path's end", "is": "a minimum", "lengths_Å": {"Ru105–C116": 4.51, "Ru105–C117": 3.54, "Ru105–C118": 2.56, "Ru105–C119": 3.29, "Ru105–C120": 4.38, "Ru105–Ti82": 5.04, "C116–Ti82": 2.56}, "bonded_neighbours_Å": {"Ti82": "N69 2.07, N95 2.11, N94 2.12, N103 2.13, N104 2.13, C116 2.56", "Ru105": "N96 1.90, C109 2.26, C110 2.40", "C116": "H121 1.09, C117 1.41, C120 1.43, Ti82 2.56", "C117": "H122 1.08, C116 1.41, C118 1.42", "C118": "H123 1.09, C117 1.42, C119 1.42", "C119": "H124 1.08, C120 1.40, C118 1.42", "C120": "H125 1.09, C119 1.40, C116 1.43"}, "bader_charges_e": {"Ti82": 1.88, "Ru105": -0.1, "C116": -0.19, "C117": -0.09, "C118": -0.13, "C119": -0.08, "C120": -0.16, "sum over the atoms from the gas": -1.24}, "work_function_eV": 3.65, "dipole_e_Å": -0.71, "other_bonds_since_the_reactants": "N96–Ru105 formed, and Ru105–C106, Ru105–C107 and Ru105–C108 parted"}]}, "structures": {"about": "Positions in Å of the reacting groups and the atoms that hold them, with the vacuum along +z. The slab is periodic in its plane, so two bonded atoms may be printed a cell apart. The minima and saddles are r²SCAN+rVV10's.", "the path's start": "N69 9.95 4.15 10.26; Ti82 9.92 4.12 12.32; Ti84 13.28 9.15 12.35; Ti86 12.40 2.45 12.35; N94 10.34 2.05 12.29; N95 12.01 4.56 12.39; N96 13.68 7.04 12.39; N103 7.87 3.72 12.41; N104 9.50 6.23 12.37; Ru105 12.84 5.80 14.01; C106 13.67 8.92 14.87; C107 15.07 8.65 14.91; C108 15.28 7.35 15.32; C109 14.00 6.77 15.66; C110 13.01 7.76 15.39; H111 13.21 9.91 14.86; H112 15.85 9.37 14.71; H113 16.24 6.88 15.50; H114 13.90 5.98 16.39; H115 11.98 7.75 15.72; C116 10.63 2.91 14.90; C117 10.37 4.22 15.28; C118 11.63 4.84 15.63; C119 12.65 3.87 15.39; C120 12.03 2.69 14.89; H121 9.87 2.16 14.70; H122 9.39 4.66 15.44; H123 11.69 5.65 16.34; H124 13.67 3.91 15.76; H125 12.51 1.71 14.89", "the saddle": "N69 9.95 4.14 10.25; Ti82 9.96 4.14 12.31; Ti84 13.25 9.15 12.27; Ti86 12.40 2.51 12.34; N94 10.34 2.05 12.33; N95 12.00 4.55 12.29; N96 13.68 7.10 12.27; N103 7.87 3.72 12.39; N104 9.51 6.23 12.37; Ru105 13.38 6.28 14.07; C106 14.90 9.31 15.45; C107 16.10 8.67 15.03; C108 15.93 7.28 15.15; C109 14.62 7.04 15.72; C110 14.01 8.34 15.89; H111 14.72 10.38 15.44; H112 17.02 9.16 14.74; H113 16.71 6.54 15.08; H114 14.47 6.23 16.44; H115 13.04 8.52 16.33; C116 10.76 3.54 14.86; C117 10.70 4.86 15.26; C118 12.02 5.31 15.59; C119 12.90 4.20 15.35; C120 12.13 3.11 14.85; H121 9.90 2.89 14.70; H122 9.79 5.45 15.40; H123 12.19 6.11 16.31; H124 13.91 4.09 15.74; H125 12.46 2.08 14.90", "the path's end": "N69 9.94 4.14 10.25; Ti82 9.96 4.14 12.32; Ti84 13.25 9.12 12.35; Ti86 12.41 2.51 12.31; N94 10.34 2.05 12.34; N95 12.02 4.56 12.26; N96 13.66 7.04 12.16; N103 7.87 3.72 12.40; N104 9.52 6.23 12.36; Ru105 13.69 7.04 14.06; C106 15.24 9.25 15.60; C107 16.43 8.74 15.07; C108 16.38 7.32 15.13; C109 15.16 6.95 15.78; C110 14.44 8.16 16.04; H111 14.96 10.29 15.67; H112 17.29 9.32 14.75; H113 17.21 6.65 14.95; H114 14.99 5.99 16.25; H115 13.55 8.25 16.64; C116 10.58 3.85 14.79; C117 10.84 5.21 15.08; C118 12.23 5.36 15.32; C119 12.83 4.08 15.20; C120 11.83 3.15 14.86; H121 9.60 3.39 14.79; H122 10.09 5.98 15.19; H123 12.65 6.22 15.84; H124 13.87 3.85 15.39; H125 11.95 2.07 14.88"}, "notes_on_the_results": {"doubts": ["At the path's start Ru105–C116, Ru105–C117 and Ru105–C120 parted already. No saddle was located for that, and one may lie higher.", "One of the potential's lowest adsorbed complexes reacted as DFT relaxed it, by this step or another, so there may be a way with no barrier, or a deeper well before the saddle.", "The path starts where Ru105–C106, Ru105–C107 and Ru105–C108 parted already. No path up to there was converged, so a higher saddle may come first.", "The program warned of the electronic state or energy of the adsorbed complex (density in vacuum)."]}, "run_times": ["search for the step's paths with the learned potential PET-MAD and D3(BJ) (125 atoms): 7,909 s on 16 vCPUs (Intel Xeon).", "first guesses at the step's saddles with the learned potential PET-MAD and D3(BJ) (125 atoms): 463 s on 16 vCPUs (AMD EPYC).", "searches for saddles and their ends with a learned potential, and not DFT, 3 runs (125 atoms): 51 to 562 s each on one shared H100.", "turning groups about their bonds, with no energies: 2 s on 4 vCPUs (AMD EPYC).", "relaxations with a learned potential, and not DFT, 2 runs (125 atoms): 43 to 72 s each on one shared H100.", "checks of the proposed structures with the learned potential PET-MAD and D3(BJ), 2 runs (125 atoms): 19 to 149 s each on 8 vCPUs (AMD EPYC).", "r²SCAN+rVV10 relaxation in our DFT code, with the learned potential PET-MAD choosing the steps, 9 runs (104 to 125 atoms): 171 to 774 s each on 16 vCPUs (AMD EPYC, Intel Xeon).", "r²SCAN+rVV10 single point in our DFT code, with a search for lower electronic states, 12 runs (104 to 125 atoms): 761 to 1,168 s each on 16 vCPUs (AMD EPYC, Intel Xeon).", "r²SCAN+rVV10 relaxation of a molecule in our DFT code, with the learned potential PET-MAD choosing the steps (21 atoms): 40 s on 8 vCPUs (AMD EPYC).", "r²SCAN+rVV10 single point of a molecule in our DFT code, with a search for lower electronic states, 2 runs (21 atoms): 50 to 64 s each on 8 vCPUs (AMD EPYC).", "r²SCAN+rVV10 search for saddles and their ends in our DFT code, with the learned potential PET-MAD choosing the steps (125 atoms): 9,383 s on 16 vCPUs (AMD EPYC).", "search for the lowest product with the learned potential PET-MAD and D3(BJ) (125 atoms): 330 s on 16 vCPUs (Intel Xeon).", "rev-vdW-DF2 single point in our DFT code, with a search for lower electronic states, 2 runs (104 to 125 atoms): 364 to 604 s each on 16 vCPUs (AMD EPYC).", "RPBE single point in our DFT code, with a search for lower electronic states, 2 runs (104 to 125 atoms): 472 to 582 s each on 16 vCPUs (AMD EPYC).", "r²SCAN+rVV10 single point in our DFT code, with a search for lower electronic states, 2 runs (104 to 125 atoms): 765 to 1,243 s each on 60 vCPUs (Intel Xeon).", "rev-vdW-DF2 single point of a molecule in our DFT code, with a search for lower electronic states (21 atoms): 38 s on 8 vCPUs (AMD EPYC).", "RPBE single point of a molecule in our DFT code, with a search for lower electronic states (21 atoms): 23 s on 8 vCPUs (AMD EPYC).", "rev-vdW-DF2 single points on 3 structures in our DFT code, with a search for lower electronic states (125 atoms): 1,715 s on 16 vCPUs (AMD EPYC).", "RPBE single points on 3 structures in our DFT code, with a search for lower electronic states (125 atoms): 1,608 s on 16 vCPUs (AMD EPYC).", "r²SCAN+rVV10 single points on 3 structures in our DFT code, with a search for lower electronic states (125 atoms): 2,895 s on 60 vCPUs (Intel Xeon).", "r²SCAN+rVV10 force constants by finite differences in our DFT code, 4 runs (104 to 125 atoms): 1,630 to 5,416 s each on 16 vCPUs (AMD EPYC, Intel Xeon).", "r²SCAN+rVV10 force constants by finite differences in our DFT code (21 atoms): 418 s on 8 vCPUs (AMD EPYC)."]}